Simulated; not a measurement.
{"formula": "TlGeRuO6", "space_group": "P312", "property": "magnetocrystalline anisotropy and orbital moments", "method": {"name": "r²SCAN with spin–orbit coupling, in the projected form, by second variation", "program": "dft", "known_error": "On insulators with first-row d³ or high-spin d⁵ ions in our tests, it missed the measured anisotropy by up to 0.35 meV per magnetic atom. On eight of those in the DFT code, second variation missed by up to 0.13 meV, which was half of that crystal's measured value, and gave the wrong sign for one with a tiny anisotropy. r²SCAN has no unique form for spins that can tilt. On 60 random magnets with small cells, in the DFT code but with older PAW data and coarser k-meshes, the spin–orbit part in its multicollinear form, which we trust less, differed from the projected form's by a median of 21%, and had the other sign for 6. In the projected form, second variation came within 10% of self-consistent runs for 56 of the 58 of those that had both."}, "notes": ["These values belong to the calculated collinear order, which may well not be the real one, and another order would have others.", "With so heavy an element, second variation can be a third off a self-consistent result.", "With 4d and 5d ions we have set three insulators against measurements, whose sizes are uncertain by a factor of two or three. For SrRu₂O₆ and NaOsO₃ r²SCAN gave the measured easy axis, but a smaller size, by up to about five times, or fifteen with canting left out. For (NH₄)₂ReF₆, with rubidium standing in for its ammonium, it gave about twice the size that a powder's susceptibility suggests, and the other sign.", "The anisotropy is for 0 K, and includes the dipolar energy. We haven't tested the orbital moments against measurements.", "The remaining notes are on the crystal's structure and ground state.", "The magnetic orders were compared without spin–orbit coupling, which is strong on Ru, and can change which is lowest.", "r²SCAN can choose the wrong magnetic order, or give one to a crystal that really has none."], "caution": "The crystal's structure or ground state is in some doubt; see the notes after the results.", "values": {"anisotropy_constant_MJ_per_m3": 1.48, "anisotropy_energy_meV_per_magnetic_atom": 0.97, "easy_axis": "[0.05 0 1]", "direction_is_clear_of_the_known_error": true, "orbital_moments_μB": {"spins along [0.05 0 1]": {"Ru": -0.017, "O": 0.004}, "spins along [1 0 −0.05]": {"Ru": -0.01, "O": 0.003}}}, "structure": {"cell": {"a": 5.07, "c": 4.707}, "sites": [["Tl", "1a", 0, 0, 0], ["Ge", "1d", "1/3", "2/3", 0.5], ["Ru", "1f", "2/3", "1/3", 0.5], ["O", "6l", 0.0073, 0.3713, 0.2794]], "relaxed_in": "r²SCAN", "starting_structure": "a calculated one from the Alexandria database"}, "ground_state": {"method": "r²SCAN", "program": "dft", "energy_above_hull_meV_per_atom": 7, "magnetic_order": "antiferromagnetic"}, "notes_on_the_results": {"notes": ["In the calculated order, spins are opposed in all of the Ru–Ru pairs at 4.71 Å and in 2/3 at 5.07 Å. The real crystal's pattern can be another.", "Spin–orbit coupling is added to the collinear state by second variation. In r²SCAN the spin moments within atomic spheres are Ru ±1.48, O ±0.10 μB. Without spin–orbit coupling, and on a rough k-mesh, the gap is about 1.1 eV.", "The easiest direction is [0.05 0 1]. Spins along [1 0 −0.05] cost 0.97 meV per magnetic atom more, and along [120], the hardest, 0.98. The barrier between the first two is K = 1.48 MJ/m³. The order has less symmetry than the crystal, and this is for the domain whose spins are reversed by the shortest step along [110] and kept by that along a.", "In meV per magnetic atom, the energy along [1 0 −0.05] less that along [0.05 0 1] is made of +0.98 from spin–orbit coupling in second variation and −0.01 from the dipolar fields between the atoms (without a sample's shape). Half the change in each element's spin–orbit energy is Tl −0.12, Ge +0.03, Ru +1.05, O +0.02. That splits what two elements cause together equally between them, and would add up to the first part if second order were exact.", "Orbital moments are means over a site's atoms, projected on orthogonalised (Löwdin) atomic orbitals, in second variation, and positive where parallel to the atom's spin.", "The dipolar part is summed over the spin density of the run without spin–orbit coupling. It leaves out each atom's field on itself, taking an atom to be all the points that lie nearest to it.", "In its projected form, r²SCAN sees the spin density only along the direction that is being tested, so a tilt of the spins away from that direction has no exchange field.", "The finest k-mesh has 360 points, with a smearing of 0.05 eV. The directions are compared by their free energies at that smearing. The PAW data and the cutoff, of 594 eV, are the defaults of the DFT code.", "The remaining notes are on the crystal's structure and ground state.", "A non-collinear magnetic order, of which none was calculated, is likely to be lower.", "Without a U, the gap in r²SCAN of a compound with moments on an open d shell can be several times too narrow."]}, "run_times": {"this_property": ["r²SCAN single point (18 atoms, 45 k-points, spin-polarised): 17 s on 4 vCPUs (Intel Xeon).", "NumPy and SciPy, dipolar sum over the spin density: 9 s on 4 vCPUs (Intel Xeon).", "r²SCAN single point with force-theorem magnetic anisotropy, continued from the converged state (18 atoms, 45 k-points, 360-point k-mesh for the non-self-consistent bands, spin-polarised): 3.9 min on 4 vCPUs (Intel Xeon).", "Together these used 17 vCPU-minutes."]}}